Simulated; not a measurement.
{"material": "amorphous Ge₃₄Te₆₆", "nominal_atomic_percent": {"Ge": 34.0, "Te": 66.0}, "how_its_cells_were_made": "A learned potential (a NEP) cooled 6 melts of about 100 atoms (starting temperature 1200 K) at 0.7 K/ps, under 0.3 GPa, and another, PET-MAD, annealed them. VASP, in r²SCAN+rVV10 without spin, then relaxed each glass's atoms and volume at 0 K. The melts were cooled under a load, which was chosen to bring six trial glasses near their measured densities. So fast a quench leaves more disorder than a real glass has, and the composition may really crystallise or unmix.", "cell": "Number 3 of 6. One cell's values scatter about the glass's.", "atoms_in_the_cell": {"Ge": 34, "Te": 66}, "structure": {"method": "A learned potential's quench, last relaxed in r²SCAN+rVV10 by our DFT code.", "cubic_cell_side_angstrom": 14.931, "positions_angstrom": {"Ge": [[5.95, 3.12, 13.21], [5.09, 9.66, 11.33], [5.69, 2.85, 8.59], [13.28, 9.32, 12.3], [0.67, 13.95, 7.4], [11.3, 6.69, 14.24], [7.53, 7.13, 5.71], [13.85, 9.23, 2.33], [6.39, 12.21, 1.15], [12.45, 0.97, 11.88], [1.07, 8.6, 8.88], [0.91, 9.83, 11.09], [7.3, 4.95, 3.49], [7.78, 12.18, 12.56], [0.13, 14.28, 14.03], [2.54, 12.45, 8.08], [4.44, 12.76, 4.56], [2.79, 3.5, 11.6], [3.54, 6.87, 4.77], [12.96, 6.12, 10.11], [7.57, 14.52, 9.63], [9.53, 8.33, 11.07], [6.75, 0.61, 2.79], [6.88, 9.07, 2.45], [13.91, 7.27, 14.08], [9.79, 14.84, 4.8], [3.58, 3.76, 2.97], [2.08, 10.83, 6.14], [8.73, 2.82, 0.22], [12.74, 0.76, 7.82], [3.24, 0.01, 1.35], [5.37, 6.08, 10.79], [13.15, 7.45, 6.23], [0.78, 5.97, 2.83]], "Te": [[2.94, 8.63, 12.33], [3.83, 1.36, 12.66], [1.0, 13.04, 4.93], [0.2, 3.48, 12.02], [9.82, 9.28, 3.0], [11.36, 13.61, 12.67], [3.37, 7.69, 8.05], [5.48, 8.79, 4.83], [11.54, 2.22, 9.75], [9.5, 8.94, 5.72], [0.11, 0.46, 11.58], [12.96, 11.68, 2.31], [12.91, 4.89, 5.44], [12.21, 8.74, 9.84], [1.94, 2.11, 0.41], [6.4, 3.06, 1.66], [12.75, 12.33, 5.0], [7.46, 0.88, 5.63], [6.52, 6.61, 1.45], [9.86, 5.77, 8.42], [6.94, 12.35, 3.66], [13.14, 0.39, 0.61], [8.32, 14.78, 12.14], [13.56, 12.06, 13.46], [10.26, 2.76, 2.5], [4.71, 13.75, 7.28], [7.62, 7.56, 8.46], [1.77, 12.87, 0.71], [0.3, 8.17, 4.38], [14.67, 10.22, 7.33], [7.04, 3.84, 10.75], [4.75, 10.19, 0.75], [8.93, 1.24, 8.1], [14.88, 1.88, 2.43], [11.83, 7.46, 2.16], [10.66, 9.2, 13.47], [3.1, 11.05, 2.83], [7.5, 11.99, 8.72], [5.1, 9.76, 8.66], [2.24, 12.18, 10.68], [0.21, 6.38, 11.86], [3.26, 3.94, 9.11], [1.26, 3.95, 4.44], [4.1, 5.19, 13.16], [8.64, 5.46, 14.31], [11.99, 2.65, 13.87], [10.04, 12.45, 5.71], [5.04, 0.38, 9.71], [5.21, 12.18, 12.04], [13.24, 13.14, 8.3], [5.14, 4.66, 5.14], [0.28, 1.59, 7.64], [10.57, 4.88, 12.15], [11.88, 1.39, 5.39], [10.46, 5.35, 4.29], [3.88, 0.44, 3.83], [3.23, 6.4, 1.98], [8.64, 11.53, 0.03], [14.87, 6.3, 8.06], [0.58, 9.1, 0.32], [9.03, 4.09, 6.44], [6.8, 8.01, 12.44], [14.1, 5.17, 0.94], [5.68, 14.59, 0.26], [9.38, 11.13, 10.64], [9.57, 14.89, 2.14]]}}, "density": {"method": "The volume that VASP's r²SCAN+rVV10 gave after the learned potential's quench.", "known_error": "It was about 4% under the measured density in 32 chalcogenide glasses and films.", "g_per_cm3": 5.43}, "thermal_conductivity": {"method": "Calculated by the harmonic theory of Allen and Feldman, in r²SCAN+rVV10 without spin, by our plane-wave PAW DFT code. That relaxed the cell's atoms again at its volume, to 0.003 eV/Å, and found its force constants by perturbation theory, at 300 eV and Γ. They were interpolated to 4×4×4 wavevectors. The long-ranged forces of the Born charges are left out in this cell, and the levels there are smeared by 0.05 eV. A mode's diffusivity sums its couplings to the others by the heat flux, and we gave that sum's delta function a Gaussian's standard deviation of 0.29 meV, which is four spacings of the lower half of the modes. The modes have Bose–Einstein statistics, and the structure is frozen at every temperature. Anharmonicity, the long free paths of sound waves, any electrons' heat and a film's interfaces are left out.", "known_error": "It usually reads low, and it failed its check on changes. For about 35 chalcogenide glasses and films at room temperature, it gave a median of about 0.75 of the measured value, and 0.6 to 1.15 for eight in ten. Most bulk selenides read about 0.7, as did Ge₂Sb₂Te₅, the best-measured film, while one laboratory's films and two Te-rich glasses mostly read high. It followed the changes among bulk Ge–Ga–Se glasses, but among like tellurides it did worse than assuming none. Other temperatures are unchecked, and many such glasses soften or crystallise below 600 K.", "cautions": ["Some of these results are doubtful; see the notes after them."], "at_300_k_w_per_m_k": 0.145, "along_x_y_and_z_at_300_k_w_per_m_k": [0.168, 0.138, 0.13], "by_temperature_w_per_m_k": {"100 K": 0.137, "150 K": 0.142, "200 K": 0.144, "250 K": 0.145, "300 K": 0.145, "400 K": 0.146, "500 K": 0.146, "600 K": 0.146}, "notes_on_the_results": {"cautions": ["In this cell, some interpolated modes away from Γ are imaginary, and are left out.", "Its response to a field was very uneven, or off by over 10% by the program's estimate, so it was run again without the field."]}}, "run_times": ["r²SCAN+rVV10 relaxation, perturbation theory with a field and Allen–Feldman sums in our DFT code (100 atoms): 3,519 s on 16 vCPUs (AMD EPYC).", "r²SCAN+rVV10 relaxation, perturbation theory and Allen–Feldman sums in our DFT code (100 atoms): 2,781 s on 16 vCPUs (AMD EPYC)."]}